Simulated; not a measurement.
{"formula": "Mg3Rh3Sn", "space_group": "R-3m", "property": "orbital make-up of the electronic states", "method": {"name": "r²SCAN, with Löwdin's projections of the states", "program": "our DFT code", "known_error": "In our tests on 61 crystals, our DFT code and VASP agreed within 0.05 eV on a centre and 1 point on a share nine times in ten, but another choice of orbitals often changes a share by 10 to 60% of itself, and typically moves a centre by 0.1 eV, or by 0.3 for an early metal's d and 0.7 for a metal's p."}, "notes": ["Our DFT code projects the states on free atoms' orbitals, made orthogonal by Löwdin's method, and our own script averages over energy, so counts and shares are approximate.", "A shell's centre is the mean energy of the middle 80% of its filled states, over all its element's atoms, and its marks are the means around their 10% and 90% points. Its count includes its share of the bonds, so a formally empty shell has one too.", "Energies are from the Fermi level, and states are counted down to −12 eV, or −17 for Sn 5s and Sn 5p. A shell may have gaps between its marks, so its centre is a mean and needn't be a level. Weight in a distant band can pull a mark far out, and the centre too.", "Densities of states are of both spins, and are converged to about 5%, except beside narrow peaks and in dips. Those at the Fermi level are averaged over about 0.1 eV, so beside a steep edge they take in its tail.", "The rest of the states lies in shells that aren't named, such as most elements' outer s, or in no orbital, as between the atoms. Most metals' empty p shells aren't projected on, so their neighbours' counts and shares take in part of that weight.", "These states are calculated without spin–orbit coupling, which would split Sn 5p."], "structure": {"cell": {"a": 8.756, "c": 5.388}, "sites": [["Mg", "9d", 0.5, 0, 0.5], ["Rh", "9e", 0.5, 0, 0], ["Sn", "3b", 0, 0, 0.5]], "relaxed_in": "r²SCAN", "starting_structure": "a calculated one from the Alexandria database"}, "values": {"filled_shells": {"Rh 4d": {"electrons_per_atom": 8.8, "centre_eV": -2.31, "lower_mark_eV": -3.9, "upper_mark_eV": -1.2}, "Sn 5s": {"electrons_per_atom": 1.4, "centre_eV": -8.26, "lower_mark_eV": -9.2, "upper_mark_eV": -4.1}, "Sn 5p": {"electrons_per_atom": 3.0, "centre_eV": -3.6, "lower_mark_eV": -5.5, "upper_mark_eV": -0.8}}, "states_at_the_fermi_level_per_eV_per_atom": 0.15, "mean_states_per_eV_per_atom_in_ranges_from_the_fermi_level": {"−1.5 to 0 eV": 0.71, "−0.3 to 0 eV": 0.19, "0 to 0.3 eV": 0.15, "0 to 1.5 eV": 0.34}, "shares_at_the_fermi_level_percent": {"Rh 4d": 41, "Sn 5p": 30, "Sn 5s": 1, "the rest": 29}, "states_at_the_fermi_level_per_eV_per_atom_of_its_element": {"Rh 4d": 0.14, "Sn 5s": 0.009, "Sn 5p": 0.31}}, "ground_state": {"method": "r²SCAN", "program": "our DFT code", "energy_above_hull_meV_per_atom": 7, "magnetic_order": "none"}, "notes_on_the_results": {"notes": ["Within 1.5 eV of the Fermi level the density of states, per eV and atom and averaged over about 0.1 eV, is highest (2.27) at −1.45 eV. It stays above half of that from −2.33 to −1.18 eV, which reaches beyond those 1.5 eV. Within 1.5 eV of the Fermi level it is lowest (0.15) at +0.10 eV."]}, "run_times": {"this_property": ["Our DFT code, r²SCAN single point with density of states (7 atoms, 8×8×8 k-mesh, 15×15×15 k-mesh for the density of states): 16 s on 16 vCPUs (AMD EPYC)."]}}